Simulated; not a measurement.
{"formula": "Cm(BF4)3", "space_group": "P6_3/m", "property": "band gap", "method": {"name": "HSE06, without phonons or spin–orbit coupling, but for the values that name the coupling", "program": "dft", "known_error": "We have no test on such magnets, and in our tests on four magnetic dioxides of actinides HSE06 missed the measured gap by 0.3 eV on average."}, "notes": ["The least direct gap is taken within one spin.", "That is with the moments along c, and is only an estimate, since a magnet's band edges may be other states in the two methods.", "The remaining notes are on the crystal's structure and ground state.", "Nearly all the compounds of Cm from which the hull is built are copies of like elements' compounds, so a missing competing phase is likelier than usual.", "r²SCAN can choose the wrong magnetic order, or give one to a crystal that really has none."], "caution": "The crystal's structure or ground state is in some doubt; see the notes after the results.", "structure": {"cell": {"a": 9.004, "c": 5.773}, "sites": [["Cm", "2c", "1/3", "2/3", 0.25], ["B", "6h", 0.3835, 0.0925, 0.25], ["F", "6h", 0.0276, 0.4715, 0.25], ["F", "6h", 0.2133, 0.0154, 0.25], ["F", "12i", 0.2001, 0.742, 0.5522]], "relaxed_in": "r²SCAN", "starting_structure": "a guess, made by putting other elements into another crystal's structure, with its cell estimated from like compounds, by learned potentials and a fit to DFT's volumes"}, "values": {"band_gap_eV": 7.97, "gap_type": "between opposite spins", "valence_top_at": "A", "conduction_bottom_at": "Γ", "least_direct_gap_eV": 8.62, "least_direct_gap_at": "Γ", "band_gap_with_spin_orbit_eV": 6.88}, "ground_state": {"method": "r²SCAN", "program": "dft", "energy_above_hull_meV_per_atom": 0, "band_gap_eV": 5.1, "band_gap_with_spin_orbit_eV": 4.02, "magnetic_order": "ferromagnetic", "kind_of_order_is_decided_in_this_method": false}, "notes_on_the_results": {"notes": ["The valence top is in the majority spin, and the conduction bottom in the other.", "The gap with spin–orbit coupling is HSE06's, less the 1.09 eV that the coupling takes from the gap in r²SCAN on this structure.", "The remaining notes are on the crystal's structure and ground state.", "The magnetic order is undecided, since the lowest states are too close to rank with confidence."]}, "run_times": {"this_property": ["HSE06 single point with band energies (32 atoms, 16 k-points, bands at 3 k-points, spin-polarised): 4.4 min on 16 vCPUs (Intel Xeon)."]}}